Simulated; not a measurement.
{"formula": "Sb2O2Se", "space_group": "I4/mmm", "property": "Mössbauer parameters", "of": {"nucleus": "121Sb"}, "method": {"name": "r²SCAN", "program": "dft", "known_error": "In our tests its isomer shifts missed 16 measured ones by 0.5 mm/s on average, and its quadrupole couplings missed 83 measured ones of various elements, three of them Sb's, by 10% in the median."}, "notes": ["The parameters are for atoms at rest. Velocities are for the γ ray of 37.13 keV. The coupling is eQVzz, for the ground level's tabulated quadrupole moment Q of −543 mb (Stone, IAEA, INDC(NDS)-0833, 2021).", "The isomer shift is against InSb, from the density at the nucleus by a straight line that is fitted to the measured shifts of 16 sites. In our tests that line put InSb itself at +0.47 mm/s, and not at zero. How well it ranks similar crystals hasn't been tested.", "Spin–orbit coupling is left out, which can move the gradients at and beside Sb. In our tests it moved some heavy elements' by next to nothing, and Bi's in Bi₂Se₃ by over half."], "caution": "The crystal's structure or ground state is in some doubt; see the notes after the results.", "values": {"sites": {"Sb": {"isomer_shift_mm_per_s": -8.36, "quadrupole_coupling_mm_per_s": 3.65, "Vzz_1e21_V_per_m2": -8.34, "asymmetry": 0, "Vzz_axis": "along c"}}}, "structure": {"cell": {"a": 3.783, "c": 11.847}, "sites": [["Sb", "4e", 0, 0, 0.3529], ["O", "4d", 0, 0.5, 0.25], ["Se", "2a", 0, 0, 0]], "relaxed_in": "r²SCAN", "starting_structure": "a guess, made by putting other elements into another crystal's structure, and relaxing or resizing it with learned potentials"}, "ground_state": {"method": "r²SCAN", "program": "dft", "energy_above_hull_meV_per_atom": 160, "magnetic_order": "none"}, "notes_on_the_results": {"notes": ["By Löwdin's projections, Sb's valence shell holds 1.87 s and 1.91 p electrons, of which the p orbital along the axis of Vzz holds 0.69 electrons, and the two across it 0.61 each on average. These counts move charge from anions to cations, so they compare only between sites with like neighbours, and to about 0.03 electron. In our tests an imbalance of under 0.2 electron followed the gradient poorly. In a few test crystals an s electron was worth about −19 mm/s of shift, and a p electron +1.", "The remaining notes are on the crystal's structure and ground state.", "In r²SCAN, a gap as narrow as this crystal's is often half the real one, or less."]}, "run_times": {"this_property": ["r²SCAN single point with electric field gradients (5 atoms, 512 k-points): 8 s on 4 vCPUs (AMD EPYC).", "r²SCAN single point (5 atoms, 512 k-points): 9 s on 4 vCPUs (AMD EPYC).", "Together these used 68 vCPU-seconds."]}}